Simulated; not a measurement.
{"formula": "Mg9Si5", "space_group": "R32", "property": "effective masses", "method": {"name": "r²SCAN without spin–orbit coupling or phonons, as the bare bands' conductivity masses, averaged over each edge's carriers at 300 K", "program": "The DFT code and BoltzTraP2 26.3.1", "known_error": "In our tests against HSE06 with spin–orbit coupling, r²SCAN's mean masses were 8% off for the electrons of 12 semiconductors and 13% off for the holes of nine, which were mostly too light."}, "notes": ["A carrier's mass is the harmonic mean over directions.", "The distance to the next band is the least at one k-point, among the states within 0.1 eV of the edge.", "Coordinates of k are in the reciprocal axes of the conventional cell."], "caution": "The crystal's structure or ground state is in some doubt; see the notes after the results.", "structure": {"cell": {"a": 7.152, "c": 36.812}, "sites": [["Mg", "9d", 0.2566, 0, 0], ["Mg", "9e", 0.7477, 0, 0.5], ["Mg", "18f", 0.0153, 0.2694, 0.8892], ["Mg", "18f", 0.0155, 0.607, 0.0543], ["Si", "6c", 0, 0, 0.0557], ["Si", "6c", 0, 0, 0.1665], ["Si", "6c", 0, 0, 0.2335], ["Si", "6c", 0, 0, 0.3314], ["Si", "6c", 0, 0, 0.4423]], "relaxed_in": "r²SCAN", "starting_structure": "a calculated one from the Open Quantum Materials Database"}, "values": {"electron_mass_mₑ": 0.37, "electron_masses_by_direction_mₑ": {"in the ab plane": 0.44, "along c": 0.28}, "electron_density_of_states_mass_mₑ": 1.2, "effective_density_of_conduction_states_at_300_K_per_cm3": 3.3e+19, "conduction_bottom_at": "near k = (0, 0.33, 0.92)", "distance_to_the_next_conduction_band_eV": 0.2, "hole_mass_mₑ": 0.33, "hole_masses_by_direction_mₑ": {"in the ab plane": 0.82, "along c": 0.15}, "hole_density_of_states_mass_mₑ": 0.66, "effective_density_of_valence_states_at_300_K_per_cm3": 1.4e+19, "valence_top_at": "near k = (0, 0, 1)", "distance_to_the_next_valence_band_eV": 0.31}, "ground_state": {"method": "r²SCAN", "program": "dft", "energy_above_hull_meV_per_atom": 81, "magnetic_order": "none"}, "notes_on_the_results": {"notes": ["The remaining notes are on the crystal's structure and ground state.", "Another structure of this formula, one from the Materials Project in space group P6_3/m, lies 12 meV per atom below the crystal.", "In r²SCAN, a gap as narrow as this crystal's is often half the real one, or less."]}, "run_times": {"this_property": ["r²SCAN single point with band energies, 6 runs (28 atoms, 49 k-points): from 11 s (bands at 16 k-points) to 1.8 min (bands at 320 k-points) on 16 vCPUs (AMD EPYC), summing to 5.8 min.", "r²SCAN single point with band energies (28 atoms, 49 k-points, bands at 2 k-points): 18 s on 4 vCPUs (AMD EPYC).", "BoltzTraP2, band interpolation and Boltzmann transport (28 atoms, 6 bands, 603 irreducible k-points): 10 s on 4 vCPUs (AMD EPYC).", "Together these used 94 vCPU-minutes."]}}